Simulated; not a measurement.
{"material": "amorphous Al₃₈La₃₄Hf₂₈ oxynitride with 9% N", "family": "amorphous high-κ oxides", "design": {"base": "La", "second": "Hf", "second_percent": 28, "third": "Al", "third_percent": 38, "fourth": null, "fourth_percent": 0, "nitrogen": 9}, "nominal_atomic_percent": {"Al": 14.79, "Hf": 10.9, "La": 13.23, "N": 5.5, "O": 55.58}, "method": "The learned potential PET-MAD-S 1.6 cooled 6 melts of about 98 atoms (starting temperature 4200 to 4500 K) at 93 to 99 K/ps, with its pressure corrected to DFT's, to 45% of their starting temperature, and then to 300 K in a few ps. r²SCAN+rVV10 then relaxed each glass's atoms and volume at 0 K. Springs kept the hot anions from pairing. So fast a quench leaves more disorder than a real glass has, and the composition may really crystallise or unmix. VASP then calculated the cells in r²SCAN+rVV10 at one k-point, without spin. A cell counts as relaxed if no force is over 0.15 eV/Å. A learned potential proposes how the ions follow a strain or a field, and directions in which it slides are pinned. That can leave one cell's modulus a fifth too high. The moduli are Voigt's averages, an upper bound. Neighbours are counted within 1.32 times the cation's usual distance to its three nearest anions, and their means are over the cations. The mean bond length averages each kind of bond's median. The formation energy is from the elements' crystals and molecules, whose runs had their own cutoff and k-meshes, with no correction. The electrons' responses are plain r²SCAN's. The spectrum is of independent electrons on a finer mesh, with the empty bands raised by HSE06's shift. Tauc's line is fitted where α is 30,000 to 200,000 per cm, and no gap is given where it ends well below the cells' lowest transitions. The index is at 633 nm, from ε∞ in a finite field, with that spectrum's dispersion.", "check_against_measurements": {"summary": "Against measurements on dense films and bulk glasses of oxides and oxynitrides, this method's mean error, and its root-mean-square error in a change, were: density 1% low and 5% (45 cases); Young's modulus 18% low and 21% (29 cases); index 1% high and 3% (34 cases); dielectric constant κ 3% low and 37% (76 cases); Tauc gap 13% low and 23% (31 cases, and 1 with no value). Over amorphous materials of all sorts, they were 1% high and 2% for 50 bond lengths, and 1% high and 13% for 53 coordination numbers. No formation energy or thermal conductivity was compared.", "properties": {"density": {"bar": "met", "least_change_taken_as_resolved": "12%"}, "Young's modulus": {"bar": "missed, with an error in a change of 21% (23% among films), against a bar of 11% and 64% for predicting no change", "least_change_taken_as_resolved": "26%"}, "refractive index": {"bar": "missed, with an error in a change of 4.1% among films, against a bar of 3.5% and 19% for predicting no change", "least_change_taken_as_resolved": "7%"}, "dielectric constant κ": {"bar": "missed, with an error in a change of 37% (45% among films), against a bar of 15% and 90% for predicting no change", "least_change_taken_as_resolved": "57%"}, "Tauc gap": {"bar": "missed, with an error in a change of 23%, against a bar of 9% and 39% for predicting no change", "least_change_taken_as_resolved": "26%"}, "mean bond length": {"bar": "missed, with an error in a change of 2.7% among films, against a bar of 2% and 22% for predicting no change", "least_change_taken_as_resolved": "4%"}, "mean coordination number": {"bar": "missed, with an error in a change of 13% (15% among films), against a bar of 10% and 69% for predicting no change", "least_change_taken_as_resolved": "17%"}}}, "known_limit": "In the comparison with measurements, five of nine films with much La or Zr had a calculated κ of 1.6 to 1.8 times the measured one, though two of LaLuO₃ had a third too little. So a rise in κ that comes from adding either may not be real.", "density_g_per_cm3": {"mean": 6.22, "standard_error": 0.081, "cells": 6}, "youngs_modulus_gpa": {"mean": 108.98, "standard_error": 5.421, "cells": 6}, "refractive_index": {"mean": 1.988, "standard_error": 0.017, "cells": 4}, "static_dielectric_constant": {"mean": 17.654, "standard_error": 0.943, "cells": 4}, "tauc_gap_ev": {"mean": 4.658, "standard_error": 0.112, "cells": 4}, "mean_coordination": {"mean": 5.652, "standard_error": 0.079, "cells": 6}, "mean_bond_length_angstrom": {"mean": 2.184, "standard_error": 0.006, "cells": 6}, "formation_energy_ev_per_atom": {"mean": -3.369, "standard_error": 0.007, "cells": 6}, "reuss_lower_bound_on_youngs_modulus_gpa": 98.312, "neighbours": {"Al": {"N": {"number": 0.517, "median_distance_angstrom": 1.845}, "O": {"number": 3.747, "median_distance_angstrom": 1.779}}, "Hf": {"N": {"number": 0.785, "median_distance_angstrom": 2.121}, "O": {"number": 5.077, "median_distance_angstrom": 2.093}}, "La": {"N": {"number": 0.5, "median_distance_angstrom": 2.561}, "O": {"number": 6.526, "median_distance_angstrom": 2.508}}, "N": {"Al": {"number": 1.364, "median_distance_angstrom": 1.845}, "Hf": {"number": 1.545, "median_distance_angstrom": 2.121}, "La": {"number": 1.182, "median_distance_angstrom": 2.561}}, "O": {"Al": {"number": 0.994, "median_distance_angstrom": 1.779}, "Hf": {"number": 1.006, "median_distance_angstrom": 2.093}, "La": {"number": 1.552, "median_distance_angstrom": 2.508}}}, "spectrum": {"note": "Near and below the gap it includes the defect states that so fast a quench leaves.", "photon_energy_ev": [3.7, 4.2, 4.7, 5.2, 5.7, 6.2, 6.7, 7.2, 7.7], "epsilon_2": [0.0, 0.0, 0.098, 0.261, 0.678, 1.39, 2.296, 3.359, 3.886]}, "notes_on_the_results": {"remarks": ["HSE06's highest filled and lowest empty levels at Γ, which may be a defect's, lie 4.48, 4.38, 4.39, 4.29 eV apart in the cells. It puts the six levels on each side of the gap 1.03 eV further apart, on average, than r²SCAN does.", "Tauc's line is fitted to the cells' mean r²SCAN spectrum of independent electrons, raised by that much, where α is 30,000 to 200,000 cm⁻¹. α first reaches 10,000 cm⁻¹ at 4.70 eV and 100,000 cm⁻¹ at 5.80 eV.", "The cells' own indices are 1.970, 2.007, 1.950, 2.025, and those cells' mean density is 6.238 g/cm³."]}, "run_times": ["melt and quench on the learned potential PET-MAD-S 1.6 (with VASP's single points, to correct its pressure), 6 runs (95 to 100 atoms): 5,133 to 10,401 s each on 4 vCPUs (AMD EPYC).", "r²SCAN+rVV10 relaxation in VASP, 6 runs (95 to 100 atoms): 420 to 2,813 s each on 16 vCPUs (AMD EPYC, Intel Xeon).", "r²SCAN response to a field in VASP, 4 runs (95 to 100 atoms): 1,143 to 2,051 s each on 16 vCPUs (AMD EPYC, Intel Xeon).", "r²SCAN+rVV10 force constants in VASP, 4 runs (95 to 100 atoms): 500 to 1,472 s each on 16 vCPUs (AMD EPYC, Intel Xeon).", "r²SCAN+rVV10 elastic constants in VASP, 6 runs (95 to 100 atoms): 994 to 2,396 s each on 16 vCPUs (AMD EPYC, Intel Xeon).", "HSE06 levels in VASP, 4 runs (95 to 100 atoms): 212 to 767 s each on 16 vCPUs (AMD EPYC).", "r²SCAN optical spectrum in VASP, 4 runs (95 to 100 atoms): 521 to 860 s each on 16 vCPUs (Intel Xeon)."]}